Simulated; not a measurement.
{"formula": "HgTe", "space_group": "P3_221", "property": "point defect", "of": {"defect": "interstitial H"}, "method": {"name": "r²SCAN+rVV10 supercell at one k-point, searched from several starting structures in PBEsol, corrected for its size, and set against HSE06's band edges", "program": "VASP 6.6.1, with our DFT code for the band edges and the permittivity, and pydefect 0.10.1 for the correction", "known_error": "Hydrogen's levels were 0.07 eV from measured ones on average in eight semiconductors; formation energies were 0.5 eV off for Schottky and Frenkel pairs, nearly all in halides, and a like calculation of neutral oxygen vacancies was 0.8 eV off."}, "notes": ["Charges from +1 to −1 were calculated, in a supercell of 54 atoms whose images lie 13.0 Å apart. There, at one mean-value k-point, away from Γ, VASP relaxed ten defect structures with PBEsol, and then, with r²SCAN+rVV10, the best at each charge that the defect held. A relaxation stops, often at its first step in the second functional, once it is predicted to gain under 4 meV more in the first or 8 meV in the second, and that gain is counted. One that runs out of steps may have up to 50 meV left. The size correction (after Kumagai and Oba) uses a static permittivity of 28 to 42 by axis.", "H₂ is taken as no richer than at 1000 K and 1 bar, and all else is at 0 K.", "Only the nearest neighbours are listed, so longer bonds may be left out.", "The remaining notes are on the crystal's structure and ground state.", "Without spin–orbit coupling, a narrow gap in r²SCAN+rVV10 of a compound of Sb, Te, Hg or Tl can be too wide as well as too narrow."], "structure": {"cell": {"a": 4.558, "c": 10.284}, "sites": [["Hg", "3a", 0.3374, 0, "2/3"], ["Te", "3b", 0.4695, 0, "1/6"]], "relaxed_in": "r²SCAN+rVV10", "starting_structure": "a calculated one from the Materials Project"}, "values": {"host_band_gap_eV": 0.95, "stable_charges": [1, -1], "transition_levels": [{"charges": "+1/-1", "above_valence_band_eV": 0.81, "below_conduction_band_eV": 0.14}], "formation_energy_with_fermi_level_at_valence_band_top_eV": {"+1": 0.99, "-1": 2.61}, "formation_energy_with_fermi_level_in_mid_gap_eV": 1.46, "growth_for_these_energies": {"favours_the_defect": "most", "chemical_potentials_from_elements_at_0_K_eV": {"H": -0.71}, "in_equilibrium_with": ["H₂ gas at 1000 K and 1 bar"]}}, "ground_state": {"method": "r²SCAN+rVV10", "program": "our DFT code", "energy_above_hull_meV_per_atom": 9, "magnetic_order": "none"}, "notes_on_the_results": {"notes": ["Aligned by the mean electrostatic potential, HSE06's valence-band top lies 0.18 eV below r²SCAN+rVV10's, and its conduction-band bottom 0.11 eV above r²SCAN+rVV10's, whose gap is 0.66 eV with the supercell's settings. These values leave out spin–orbit coupling, which narrows the ground state's gap by 0.04 eV. Unless it is said below, a deep level stays put while those edges move, so its depth changes by that edge's shift.", "The level (+1/−1) takes more than one electron at once (negative U), and there the charge 0 lies 0.14 eV higher by a hydrogen-like estimate.", "At a charge of +1, it has 1 Te at 1.69 Å. At a charge of −1, it has 1 Te at 1.91 Å and 1 Hg at 1.92 Å.", "The remaining notes are on the crystal's structure and ground state.", "The crystal lies 9 meV per atom above another structure of this formula, a measured one (COD 1537778) in space group F-43m."]}, "run_times": {"this_property": ["Our DFT code, r²SCAN single point, 2 runs (6 atoms): 9 s (75 k-points) and 18 s (243 k-points) on 4 vCPUs (Intel Xeon Platinum 8488C).", "Our DFT code, r²SCAN single point with band energies, 3 runs (6 atoms, 144 k-points): from 12 s (bands at 18 k-points) to 29 s (bands at 113 k-points) on 4 vCPUs, summing to 59 s.", "Our DFT code, HSE06 single point with band energies (6 atoms, 108 k-points, bands at 4 k-points): 56 s on 16 vCPUs (AMD EPYC).", "Our DFT code, r²SCAN DFPT Γ-point phonons, permittivity and Born charges with their ground state (6 atoms, 144 k-points, 576-point k-mesh for the density and further k-points of its own for the field's response): 76 s on 16 vCPUs (AMD EPYC).", "pydefect, finite-size charge corrections, 10 runs: 1 to 3 s each on 4 vCPUs (AMD EPYC), summing to 22 s.", "Its runs, timed or not, include those on the perfect crystal, and any on an element, but not those behind its hull of competing phases."]}}